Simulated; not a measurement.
{"material": "Pd2ScAl", "space_group": "Fm-3m (225)", "method": "Plane-wave PAW DFT in our DFT code, on a perfect, fully ordered crystal, which may really be disordered, or stable only at another pressure or temperature. The main method, r²SCAN, relaxed it at 0 K within its space group, and searched its primitive cell for a lower electronic or magnetic state. Its Fermi surface is in r²SCAN, PBEsol, LAK (the meta-GGA of Lebeda, Aschebrock and Kümmel), HSE06 and r²SCAN with spin–orbit coupling, all from that structure and any moments, with no further search. Spin–orbit coupling is left out unless it's named. The interpolated bands were cut into sheets at a row of energies, for a thermal mean at 295 K, and Chambers's formula was summed over the electrons' semiclassical orbits on them, without magnetic breakdown. Except in any section on phonons, the scattering isn't calculated. Every state is assumed to have either the same mean free path λ or the same relaxation time, whose size then cancels from the weak-field Hall coefficient.", "definitions": "The Hall tensor R is that of E = (R B) × J, and is negative for electrons. Its mean is a third of its trace. The Hall density is 1/|eR|, from that mean, and counts the carriers only for a single round pocket. ρλ is the resistivity times an equal path, and its mean is that of the mean conductivity. The Hall mobility is the size of the mean R over the mean resistivity, so in an anisotropic metal it mixes directions. It's left out where the anisotropy is extreme, or puts it above the mobility for every choice of axes. The ballistic conductance is per area of the named plane. x lies along a, y in the plane of a and b, and z at right angles to both.", "tests": "Our tests, as shares of a Hall tensor's largest component (or of 0.5e-10 m³/C, if that is more), for assumed scattering: in the main method, finer meshes and sheets moved about 4,000 metals' tensors at 0 K by a median 0.3%, about one in 100 by over 10%, and the worst by 56%. Our own sum over the triangles stands in for the orbits where the usual sheets failed, where ρλ differs over tenfold between directions, or where the tensors at 0 and 295 K lie very far apart. In PBEsol, VASP with BoltzTraP2 repeated 131 cells of up to 8 atoms within a median 2.5% for equal paths and 5% for equal times, though a tenth were over about 20% off, and the worst 73%. The finer settings moved the mean transverse magnetoresistance at 100 T nm by a median 0.3% of itself and up to 20%, where it's over 0.001%. HSE06's k-mesh is twice as coarse as the others', and neither it nor the phonons' meshes were tested.", "lab_check": "Our Hall coefficients missed their lab check, which was fixed beforehand for equal paths. In 15 nonmagnetic compounds at room temperature, two of them silicides and none an aluminide, the main method's differed from the measured ones by a median 59%, with one sign wrong, and 5 of 14 elements' signs were wrong too. For equal times the compounds' differed by 57%, with no sign wrong. With the phonons' own scattering they differed by 39%, with no sign wrong, in the 14 that gave a value. Most of the measurements are of films or were read off figures, and three doubtful ones were left out. Other studies of three of our worst misses, which we looked for only afterwards, differ from those used by up to tenfold and lie nearer to ours, so these figures may overstate our errors up to twofold.", "series": ["Crystals in Fm-3m with 1 Al, 2 Pd and 1 X in the primitive cell: Hall coefficients", "Crystals in Fm-3m with 2 Pd, 1 Sc and 1 X in the primitive cell: Hall coefficients", "Crystals in Fm-3m with 1 Al, 1 Sc and 2 X in the primitive cell: Hall coefficients"], "doubts": ["Some of these results are doubtful; see the notes after them."], "with_the_phonons'_scattering": {"method": "The linearised Boltzmann equation was solved at 295 K, at each functional's own 0 K lattice and without spin–orbit coupling, with harmonic phonons and their couplings from density-functional perturbation theory. It leaves out thermal expansion, anharmonicity, defects and all other scattering. The mean free path is ρλ over the resistivity, averaged over three axes.", "by_method": {"r²SCAN": {"Hall_coefficient_1e-10_m3_C": 1.76, "resistivity_uohm_cm": 20.9, "mean_free_path_nm": 4.59, "Hall_mobility_cm2_V_s": 8.4, "cell_lengths_A": [6.343, 6.343, 6.343]}, "RPBE": {"Hall_coefficient_1e-10_m3_C": 1.31, "resistivity_uohm_cm": 21.4, "mean_free_path_nm": 4.59, "Hall_mobility_cm2_V_s": 6.1, "cell_lengths_A": [6.442, 6.442, 6.442]}}, "no_result": {"PBEsol": "Its harmonic phonons have imaginary modes, of up to 1.9i meV, beside which the scattering has no converged value."}, "the_resistivity's_lab_check": "This method missed its lab check. At room temperature the main method differed from the measured phonon-limited resistivities of 10 compounds by a factor of 1.6 on average (7 too low). Studies of one compound can differ by 70%. It differed from 16 less certain values, most of which include defects' resistance, by a factor of 1.9 on average (15 too low)."}, "Hall_coefficient_at_295_K_for_assumed_scattering_1e-10_m3_C": {"r²SCAN": {"equal_mean_free_paths": 1.36, "equal_relaxation_times": 0.637}, "PBEsol": {"equal_mean_free_paths": 1.46, "equal_relaxation_times": 0.653}, "LAK": {"equal_mean_free_paths": 1.28, "equal_relaxation_times": 0.659}, "HSE06": {"equal_mean_free_paths": 1.21, "equal_relaxation_times": 0.533}, "r²SCAN with spin–orbit coupling": {"equal_mean_free_paths": 1.19, "equal_relaxation_times": 0.572}}, "its_mean_for_equal_paths": {"sign": "All 5 methods with a value have it positive, though they share that assumption.", "range_across_methods_1e-10_m3_C": 0.27, "as_percent_of_their_mean_size": 21.0}, "from_that_mean": {"r²SCAN": {"sign": "as of holes", "Hall_density_1e22_per_cm3": 4.58, "Hall_density_per_atom": 0.73, "Hall_mobility_for_each_nm_of_path_cm2_V_s": 1.42}, "PBEsol": {"sign": "as of holes", "Hall_density_1e22_per_cm3": 4.29, "Hall_density_per_atom": 0.684, "Hall_mobility_for_each_nm_of_path_cm2_V_s": 1.51}, "LAK": {"sign": "as of holes", "Hall_density_1e22_per_cm3": 4.89, "Hall_density_per_atom": 0.779, "Hall_mobility_for_each_nm_of_path_cm2_V_s": 1.33}, "HSE06": {"sign": "as of holes", "Hall_density_1e22_per_cm3": 5.18, "Hall_density_per_atom": 0.826, "Hall_mobility_for_each_nm_of_path_cm2_V_s": 1.27}, "r²SCAN with spin–orbit coupling": {"sign": "as of holes", "Hall_density_1e22_per_cm3": 5.26, "Hall_density_per_atom": 0.839, "Hall_mobility_for_each_nm_of_path_cm2_V_s": 1.21}}, "by_band_in_r²SCAN_for_equal_paths": {"about": "The bands near the Fermi level, upwards in energy, but for those with next to no part. Two that a screw axis sticks together on a face of the zone count as one.", "bands": [{"percent_of_the_conductivity": 1.2, "part_of_the_mean_Hall_coefficient_1e-10_m3_C": 0.167}, {"percent_of_the_conductivity": 57.0, "part_of_the_mean_Hall_coefficient_1e-10_m3_C": 1.81}, {"percent_of_the_conductivity": 41.8, "part_of_the_mean_Hall_coefficient_1e-10_m3_C": -0.61}]}, "magnetoresistance": {"about": "The rise of the resistivity in a field, in % and to no finer than 0.001, for equal paths. It depends only on the field times the path. A mean is over fields and currents along x, y and z. These values have no lab check.", "transverse_mean": {"r²SCAN": {"100 T nm": 0.88, "1000 T nm": 26.0}, "PBEsol": {"100 T nm": 0.9, "1000 T nm": 26.0}, "LAK": {"100 T nm": 0.85, "1000 T nm": 25.0}, "HSE06": {"100 T nm": 0.86, "1000 T nm": 26.0}, "r²SCAN with spin–orbit coupling": {"100 T nm": 0.72, "1000 T nm": 25.0}}, "longitudinal_mean": {"r²SCAN": {"100 T nm": 0.26, "1000 T nm": 6.9}, "PBEsol": {"100 T nm": 0.27, "1000 T nm": 6.9}, "LAK": {"100 T nm": 0.25, "1000 T nm": 6.7}, "HSE06": {"100 T nm": 0.25, "1000 T nm": 6.9}, "r²SCAN with spin–orbit coupling": {"100 T nm": 0.26, "1000 T nm": 7.3}}}, "Fermi_surface": {"r²SCAN": {"rho_lambda_1e-16_ohm_m2": 9.61, "mean_speed_1e5_m_s": 6.93, "ballistic_conductance_1e15_S_m2": {"(001)": 0.682, "(110)": 0.785, "(111)": 0.853}}, "PBEsol": {"rho_lambda_1e-16_ohm_m2": 9.66, "mean_speed_1e5_m_s": 6.52, "ballistic_conductance_1e15_S_m2": {"(001)": 0.675, "(110)": 0.781, "(111)": 0.851}}, "LAK": {"rho_lambda_1e-16_ohm_m2": 9.58, "mean_speed_1e5_m_s": 6.83, "ballistic_conductance_1e15_S_m2": {"(001)": 0.687, "(110)": 0.786, "(111)": 0.853}}, "HSE06": {"rho_lambda_1e-16_ohm_m2": 9.51, "mean_speed_1e5_m_s": 8.29, "ballistic_conductance_1e15_S_m2": {"(001)": 0.699, "(110)": 0.793, "(111)": 0.858}}, "r²SCAN with spin–orbit coupling": {"rho_lambda_1e-16_ohm_m2": 9.79, "mean_speed_1e5_m_s": 6.9, "ballistic_conductance_1e15_S_m2": {"(001)": 0.668, "(110)": 0.771, "(111)": 0.838}}}, "at_0_K": {"Hall_coefficient_1e-10_m3_C": {"r²SCAN": {"equal_mean_free_paths": 1.35, "equal_relaxation_times": 0.638}}, "largest_change_of_a_component_with_finer_meshes_and_sheets_in_r²SCAN": {"equal_mean_free_paths": {"1e-10_m3_C": 0.002, "percent_of_the_largest_component": 0.1}, "equal_relaxation_times": {"1e-10_m3_C": 0.003, "percent_of_the_largest_component": 0.4}}}, "second_code": {"method": "VASP 6.6.1's PBEsol bands on the same structure, interpolated by BoltzTraP2 and summed at 295 K by our own code. That interpolation converges slowly where bands cross, so its values on a coarser mesh are given too.", "Hall_coefficient_1e-10_m3_C_from_2480_distinct_k_points": {"equal_mean_free_paths": 1.46, "equal_relaxation_times": 0.649}, "Hall_coefficient_1e-10_m3_C_from_1156_distinct_k_points": {"equal_mean_free_paths": 1.47, "equal_relaxation_times": 0.678}, "largest_difference_from_dft's_PBEsol_as_percent_of_its_largest_component": {"equal_mean_free_paths": 0.5, "equal_relaxation_times": 0.5}}, "copper_calculated_likewise": {"Hall_coefficient_at_295_K_1e-10_m3_C": {"with_the_phonons'_scattering": {"r²SCAN": -0.399, "PBEsol": -0.389, "RPBE": -0.477}, "equal_mean_free_paths": {"r²SCAN": -0.357, "PBEsol": -0.358, "LAK": -0.35, "HSE06": -0.375}, "equal_relaxation_times": {"r²SCAN": -0.452, "PBEsol": -0.453, "LAK": -0.444, "HSE06": -0.472}}, "transverse_magnetoresistance_at_100_T_nm_percent": {"r²SCAN": 0.027, "PBEsol": 0.027, "LAK": 0.027, "HSE06": 0.028}}, "structure_in_r²SCAN": {"conventional_cell": {"lengths_A": [6.3428, 6.3428, 6.3428], "angles_deg": [90.0, 90.0, 90.0]}, "primitive_vectors_A": [[0.0, 3.1714, 3.1714], [3.1714, 0.0, 3.1714], [3.1714, 3.1714, 0.0]], "fractional_sites": [["Sc", 0.5, 0.5, 0.5], ["Al", 0.0, 0.0, 0.0], ["Pd", 0.25, 0.25, 0.25], ["Pd", 0.75, 0.75, 0.75]]}, "notes_on_the_results": {"doubts": ["In HSE06 the program warned of a possible lower state, with a gap or unpaired spins, though true metals can get that warning too. None was searched for.", "Its lattice has imaginary harmonic phonons at 295 K in PBEsol, of up to 1.9i meV. Whether the real crystal keeps this structure wasn't calculated. In PBEsol the program warned that its phonons hadn't converged with their meshes."]}, "run_times": ["r²SCAN relaxation of the crystal, with a search for lower electronic states, in our DFT code (4 atoms): 24 s on 32 vCPUs (AMD EPYC).", "r²SCAN Fermi sheets at 295 K, with their orbits in a magnetic field, in our DFT code (4 atoms): 169 s on 16 vCPUs (Intel Xeon).", "r²SCAN Fermi sheets at 0 K, with their orbits in a magnetic field, in our DFT code, 2 runs (4 atoms): 20 to 58 s each on 16 vCPUs (Intel Xeon).", "PBEsol Fermi sheets at 295 K, with their orbits in a magnetic field, in our DFT code (4 atoms): 147 s on 16 vCPUs (Intel Xeon).", "LAK Fermi sheets at 295 K, with their orbits in a magnetic field, in our DFT code (4 atoms): 209 s on 16 vCPUs (Intel Xeon).", "HSE06 Fermi sheets at 295 K, with their orbits in a magnetic field, in our DFT code (4 atoms): 147 s on 16 vCPUs (AMD EPYC).", "r²SCAN with spin–orbit coupling Fermi sheets at 295 K, with their orbits in a magnetic field, in our DFT code (4 atoms): 176 s on 16 vCPUs (Intel Xeon).", "r²SCAN phonons and their Hall coefficient, in our DFT code (4 atoms): 694 s on 32 vCPUs (Intel Xeon).", "PBEsol relaxation of the crystal, with a search for lower electronic states, in our DFT code (4 atoms): 26 s on 32 vCPUs (AMD EPYC).", "PBEsol phonons and their Hall coefficient, in our DFT code (4 atoms): 461 s on 32 vCPUs (Intel Xeon).", "RPBE relaxation of the crystal, with a search for lower electronic states, in our DFT code (4 atoms): 25 s on 32 vCPUs (AMD EPYC).", "RPBE phonons and their Hall coefficient, in our DFT code (4 atoms): 608 s on 32 vCPUs (Intel Xeon)."]}